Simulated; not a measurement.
{"formula": "CsEuI2Cl", "space_group": "P4/mbm", "property": "Bader charges", "method": {"name": "r²SCAN+rVV10, with Bader's analysis of the density", "program": "our DFT code", "known_error": "In our tests on over 100 crystals, our DFT code's and VASP's mean charges of an element differed by 0.01 e in the median, and by about 0.3 e at most, in perchlorates, where our DFT code's match a calculation with all the electrons."}, "notes": ["A Bader charge is not an oxidation state: in a salt it's usually smaller, and in an alloy it also counts how the atoms share the space.", "Our own script averages the atoms' charges, and gives any maximum of the density on a bond between two like atoms of a non-metal or metalloid to those atoms.", "The values leave out spin–orbit coupling.", "The remaining notes are on the crystal's structure and ground state.", "r²SCAN can make the volume of a compound of divalent Eu 5% too small.", "r²SCAN puts europium's filled 4f states too high, so the real gap may be much wider than r²SCAN's.", "With spin–orbit coupling a gap in r²SCAN+rVV10 is usually too narrow, so it needn't be nearer the real one than the gap without.", "r²SCAN+rVV10 can choose the wrong magnetic order, or give one to a crystal that really has none."], "caution": "The crystal's structure or ground state is in some doubt; see the notes after the results.", "values": {"mean_charges_e": {"Cs": 0.87, "Eu": 1.5, "I": -0.77, "Cl": -0.83}, "mean_basin_volumes_Å3": {"Cs": 45.9, "Eu": 20.7, "I": 57.6, "Cl": 39.8}}, "structure": {"cell": {"a": 8.977, "c": 5.534}, "sites": [["Cs", "2c", 0, 0.5, 0.5], ["Eu", "2a", 0, 0, 0], ["I", "4g", 0.235, 0.735, 0], ["Cl", "2b", 0, 0, 0.5]], "relaxed_in": "r²SCAN+rVV10", "starting_structure": "a calculated one, made by putting other elements into a structure from the Materials Project or the Crystallography Open Database and relaxing it with the learned potential PET-OMat"}, "ground_state": {"method": "r²SCAN+rVV10", "program": "our DFT code", "energy_above_hull_meV_per_atom": 71, "magnetic_order": "antiferromagnetic", "kind_of_order_is_decided_in_this_method": false}, "notes_on_the_results": {"notes": ["The remaining notes are on the crystal's structure and ground state.", "The magnetic order is undecided, since the lowest states are too close to rank with confidence.", "The gap depends on the order: in r²SCAN+rVV10 and on the same k-points, another state, with a net moment of 7.0 μB per formula unit, has a gap that is 0.24 eV narrower."]}, "run_times": {"this_property": ["Our DFT code, r²SCAN+rVV10 single point with Bader charges (10 atoms, 90 k-points, spin-polarised): 28 s on 16 vCPUs (Intel Xeon)."]}}